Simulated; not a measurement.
{"film": "amorphous In–Ga oxide (In:Ga = 1:2)", "defect": "none", "method": "Plane-wave PAW DFT in VASP 6.6.1, with the potentials In_d, Ga_d_GW, Zn, O and H, at 450 eV, in a periodic amorphous cell of about 72 metal atoms, made self-consistent at the one k-point (¼, ¼, ¼). Each run begins with a rough one in PBEsol, which in a charged cell gives a BRMIX warning, as it starts from neutral atoms. Every run is a single point at a structure that r²SCAN relaxed in our DFT code, in a cell that a learned potential had quenched. The O K edge is the absorption of X-rays by one O's 1s electron, in the dipole approximation, as the mean of three polarisations. The cell is made self-consistent, without spin, with a whole 1s electron or half of one taken from that O and from the cell, in the meta-GGA r²SCAN or LAK. With that density held, the empty levels are found at four special k-points. A line's energy is its level, plus the cost in total energy of the whole hole in the same functional, plus one constant for each method, which puts crystalline ZnO's highest peak at 537.6 eV, the median of seven published spectra, which span 1.1 eV. Lines are Gaussians, 1 eV wide at half height, and there are no vibrations or excitations of a second electron. Everything is for 528 to 548 eV. The edge is where the cross-section first reaches 0.25 Mb, the mean energy is weighted by it, and a peak is a maximum that stands out by 3% of the highest. An initial-state shift is the depth of r²SCAN's 1s level with no hole, less the mean in the perfect cell. The O were drawn at random. In, Ga and Zn count as bonded to O within 2.65, 2.35 and 2.5 Å, and to H within 2.45, 2.2 and 2.25, and H to O within 1.3.", "film's_making": "The film is modelled by 8 cubic, periodic and stoichiometric cells of 180 atoms, with no surface and no hydrogen of their own. A learned potential cooled each from a melt, at 10 K/ps from 1,900 to 700 K, at no pressure. r²SCAN relaxed the cells to zero pressure, though a cube keeps a shear stress of about 1 GPa, and aged them: it put a vacancy (neutral, and +2) or a proton at each O, or a hydride beside each metal atom, relaxed, undid that and relaxed again, and kept any form that was over 0.04 eV lower with no O–O or metal–metal bond. A wider search can still find lower ones. A sputtered or ALD film isn't made so, and its structure may differ.", "known_errors": "At three sites in r²SCAN with a whole hole, a 3×3×3 mesh in place of the four k-points changed the cross-section by 1% on average, and moved the edge and peaks by at most 0.1 eV, though a faint peak can come or go. No larger cell was tried, and no second code has repeated a spectrum.", "lab_check": "Six measured peaks of crystalline β-Ga₂O₃, In₂O₃ and Mg(OH)₂ were compared with our nearest ones. On the scale that we had fixed beforehand, from the highest peaks of ZnO and MgO, r²SCAN's with a whole hole were 1.0 eV off on average, or 30% of the peaks' spacing, which misses our bar of 15%. That matched different peaks of MgO, so after seeing the spectra we set the scale here on ZnO alone. On it the miss is 0.5 eV (15%) with a whole hole in either functional, which is no fresh test. Half a hole does as well on the oxides, but gives no separate first peak in the hydroxide. The heights weren't checked, and we found no measured spectrum of a film like these or of a defect.", "series": "O K edges: perfect cells of amorphous In–Ga oxide (In:Ga = 1:2)", "cell": {"name": "cell 1", "atoms": "In24 Ga48 O108", "side_Å": 13.02, "film's_density_g/cm³": 5.82}, "atoms": [{"O": "atom 177", "neighbours_(and_how_many_O_each_metal_has)": "Ga at 1.83 Å (4 O), In at 2.07 Å (4 O), In at 2.13 Å (6 O)", "initial-state_shift_in_r²SCAN_eV": 0.28, "cross-section_in_Mb_at_every_0.5_eV_from_528_eV": {"r²SCAN, whole hole": "0.00 0.00 0.00 0.00 0.00 0.00 0.03 0.10 0.19 0.40 0.83 1.29 1.29 0.85 0.61 0.67 0.76 0.79 0.80 0.71 0.64 0.64 0.61 0.56 0.56 0.58 0.55 0.45 0.37 0.35 0.33 0.29 0.28 0.29 0.31 0.30 0.29 0.32 0.34 0.34 0.35"}, "peaks_in_eV_(and_Mb)": {"r²SCAN, whole hole": "533.7 (1.37), 536.8 (0.80)", "r²SCAN, half a hole": "533.9 (1.21), 536.5 (1.04), 540.1 (0.80)", "LAK, whole hole": "533.7 (1.35), 536.6 (0.78)"}, "edge_eV": {"r²SCAN, whole hole": 532.2, "r²SCAN, half a hole": 532.13, "LAK, whole hole": 532.17}, "mean_energy_eV": {"r²SCAN, whole hole": 538.3, "r²SCAN, half a hole": 538.61, "LAK, whole hole": 538.25}}, {"O": "atom 121", "neighbours_(and_how_many_O_each_metal_has)": "Ga at 1.97 Å (5 O), In at 2.15 Å (5 O), Ga at 2.15 Å (6 O), In at 2.28 Å (6 O)", "initial-state_shift_in_r²SCAN_eV": 0.12, "cross-section_in_Mb_at_every_0.5_eV_from_528_eV": {"r²SCAN, whole hole": "0.00 0.00 0.00 0.00 0.00 0.00 0.02 0.07 0.18 0.40 0.72 0.94 1.01 0.98 1.00 1.04 0.99 0.94 0.87 0.71 0.62 0.59 0.60 0.62 0.57 0.51 0.49 0.47 0.50 0.52 0.46 0.36 0.29 0.25 0.22 0.21 0.21 0.22 0.24 0.24 0.23"}, "peaks_in_eV_(and_Mb)": {"r²SCAN, whole hole": "534.0 (1.01), 535.5 (1.04), 539.4 (0.62), 542.4 (0.52)", "r²SCAN, half a hole": "534.4 (1.06), 536.5 (1.13), 539.1 (0.86), 542.3 (0.68)", "LAK, whole hole": "533.7 (0.98), 535.5 (1.03), 539.5 (0.59), 542.3 (0.51)"}, "edge_eV": {"r²SCAN, whole hole": 532.2, "r²SCAN, half a hole": 532.11, "LAK, whole hole": 532.16}, "mean_energy_eV": {"r²SCAN, whole hole": 538.13, "r²SCAN, half a hole": 538.43, "LAK, whole hole": 538.12}}, {"O": "atom 159", "neighbours_(and_how_many_O_each_metal_has)": "Ga at 1.96 Å (6 O), Ga at 1.98 Å (5 O), In at 2.18 Å (6 O), In at 2.26 Å (5 O)", "initial-state_shift_in_r²SCAN_eV": 0.26, "cross-section_in_Mb_at_every_0.5_eV_from_528_eV": {"r²SCAN, whole hole": "0.00 0.00 0.00 0.00 0.00 0.00 0.01 0.03 0.10 0.26 0.58 0.95 1.09 0.92 0.84 0.86 0.84 0.79 0.76 0.68 0.59 0.59 0.72 0.86 0.94 0.91 0.74 0.59 0.51 0.44 0.42 0.44 0.42 0.36 0.32 0.30 0.29 0.30 0.30 0.29 0.27"}, "peaks_in_eV_(and_Mb)": {"r²SCAN, whole hole": "533.9 (1.09), 540.1 (0.95)", "r²SCAN, half a hole": "533.8 (0.94), 536.3 (0.98), 540.4 (1.22)", "LAK, whole hole": "533.9 (1.04), 535.6 (0.88), 540.2 (0.91)"}, "edge_eV": {"r²SCAN, whole hole": 532.47, "r²SCAN, half a hole": 532.33, "LAK, whole hole": 532.44}, "mean_energy_eV": {"r²SCAN, whole hole": 538.77, "r²SCAN, half a hole": 539.14, "LAK, whole hole": 538.81}}, {"O": "atom 87", "neighbours_(and_how_many_O_each_metal_has)": "Ga at 1.86 Å (4 O), Ga at 1.96 Å (5 O), Ga at 2.17 Å (5 O), In at 2.28 Å (7 O)", "initial-state_shift_in_r²SCAN_eV": 0.09, "cross-section_in_Mb_at_every_0.5_eV_from_528_eV": {"r²SCAN, whole hole": "0.00 0.00 0.00 0.00 0.00 0.00 0.01 0.03 0.07 0.17 0.37 0.71 1.01 1.05 0.98 0.96 1.00 1.03 0.90 0.75 0.75 0.79 0.77 0.74 0.67 0.57 0.48 0.41 0.39 0.42 0.46 0.47 0.46 0.43 0.40 0.40 0.40 0.37 0.30 0.26 0.27"}, "peaks_in_eV_(and_Mb)": {"r²SCAN, whole hole": "534.3 (1.06), 536.3 (1.03), 538.5 (0.79), 543.5 (0.47)", "r²SCAN, half a hole": "535.1 (1.08), 536.7 (1.06), 538.9 (1.00), 542.9 (0.60)", "LAK, whole hole": "534.2 (1.04), 536.3 (0.99), 538.3 (0.75), 543.6 (0.46)"}, "edge_eV": {"r²SCAN, whole hole": 532.75, "r²SCAN, half a hole": 532.81, "LAK, whole hole": 532.72}, "mean_energy_eV": {"r²SCAN, whole hole": 538.84, "r²SCAN, half a hole": 539.26, "LAK, whole hole": 538.84}}, {"O": "atom 114", "neighbours_(and_how_many_O_each_metal_has)": "Ga at 1.81 Å (5 O), Ga at 1.87 Å (5 O), In at 2.05 Å (7 O)", "initial-state_shift_in_r²SCAN_eV": -0.47, "cross-section_in_Mb_at_every_0.5_eV_from_528_eV": {"r²SCAN, whole hole": "0.00 0.00 0.00 0.00 0.00 0.00 0.01 0.04 0.11 0.25 0.43 0.61 0.83 1.08 1.08 0.90 0.78 0.58 0.52 0.60 0.73 0.85 0.82 0.69 0.62 0.69 0.71 0.61 0.54 0.53 0.51 0.45 0.40 0.38 0.37 0.38 0.39 0.37 0.34 0.35 0.37"}, "peaks_in_eV_(and_Mb)": {"r²SCAN, whole hole": "534.7 (1.13), 538.6 (0.85), 540.8 (0.71)", "r²SCAN, half a hole": "535.3 (1.05), 538.4 (0.98), 540.7 (0.85)", "LAK, whole hole": "534.7 (1.12), 538.7 (0.80), 540.8 (0.69)"}, "edge_eV": {"r²SCAN, whole hole": 532.5, "r²SCAN, half a hole": 532.61, "LAK, whole hole": 532.48}, "mean_energy_eV": {"r²SCAN, whole hole": 539.11, "r²SCAN, half a hole": 539.54, "LAK, whole hole": 539.09}}, {"O": "atom 115", "neighbours_(and_how_many_O_each_metal_has)": "Ga at 1.85 Å (4 O), In at 2.09 Å (6 O), In at 2.14 Å (5 O)", "initial-state_shift_in_r²SCAN_eV": 0.01, "cross-section_in_Mb_at_every_0.5_eV_from_528_eV": {"r²SCAN, whole hole": "0.00 0.00 0.00 0.00 0.00 0.00 0.01 0.05 0.18 0.43 0.76 0.90 0.81 0.67 0.60 0.72 0.89 0.98 1.01 0.99 0.93 0.81 0.76 0.69 0.58 0.49 0.44 0.40 0.37 0.36 0.36 0.36 0.33 0.27 0.27 0.29 0.29 0.26 0.26 0.29 0.30"}, "peaks_in_eV_(and_Mb)": {"r²SCAN, whole hole": "533.5 (0.90), 537.0 (1.02), 545.6 (0.30)", "r²SCAN, half a hole": "533.5 (0.84), 537.9 (1.18)", "LAK, whole hole": "533.6 (0.86), 536.9 (0.95)"}, "edge_eV": {"r²SCAN, whole hole": 532.17, "r²SCAN, half a hole": 532.1, "LAK, whole hole": 532.12}, "mean_energy_eV": {"r²SCAN, whole hole": 538.42, "r²SCAN, half a hole": 538.77, "LAK, whole hole": 538.41}}, {"O": "atom 133", "neighbours_(and_how_many_O_each_metal_has)": "Ga at 1.86 Å (4 O), Ga at 1.91 Å (4 O), In at 2.16 Å (5 O)", "initial-state_shift_in_r²SCAN_eV": 0.42, "cross-section_in_Mb_at_every_0.5_eV_from_528_eV": {"r²SCAN, whole hole": "0.00 0.00 0.00 0.00 0.00 0.00 0.00 0.01 0.07 0.27 0.64 1.07 1.34 1.13 0.85 0.74 0.73 0.83 0.82 0.75 0.73 0.73 0.77 0.74 0.63 0.47 0.40 0.41 0.38 0.35 0.35 0.35 0.34 0.32 0.31 0.30 0.32 0.32 0.32 0.28 0.27"}, "peaks_in_eV_(and_Mb)": {"r²SCAN, whole hole": "534.0 (1.34), 536.7 (0.85), 539.0 (0.77)", "r²SCAN, half a hole": "534.2 (1.19), 536.8 (1.04), 539.5 (1.02)", "LAK, whole hole": "534.0 (1.37), 536.6 (0.79), 539.0 (0.74)"}, "edge_eV": {"r²SCAN, whole hole": 532.46, "r²SCAN, half a hole": 532.46, "LAK, whole hole": 532.43}, "mean_energy_eV": {"r²SCAN, whole hole": 538.4, "r²SCAN, half a hole": 538.78, "LAK, whole hole": 538.33}}, {"O": "atom 135", "neighbours_(and_how_many_O_each_metal_has)": "Ga at 1.96 Å (5 O), Ga at 2.02 Å (5 O), In at 2.14 Å (5 O), Ga at 2.24 Å (6 O)", "initial-state_shift_in_r²SCAN_eV": 0.58, "cross-section_in_Mb_at_every_0.5_eV_from_528_eV": {"r²SCAN, whole hole": "0.00 0.00 0.00 0.00 0.00 0.00 0.01 0.03 0.11 0.28 0.58 1.02 1.36 1.29 1.11 0.92 0.79 0.68 0.60 0.57 0.56 0.63 0.69 0.66 0.65 0.59 0.53 0.52 0.47 0.41 0.36 0.38 0.41 0.36 0.29 0.27 0.29 0.33 0.34 0.36 0.40"}, "peaks_in_eV_(and_Mb)": {"r²SCAN, whole hole": "534.1 (1.38), 539.0 (0.69), 544.0 (0.41)", "r²SCAN, half a hole": "534.9 (1.48), 539.8 (0.89), 543.7 (0.50)", "LAK, whole hole": "534.0 (1.35), 538.9 (0.66), 544.0 (0.40)"}, "edge_eV": {"r²SCAN, whole hole": 532.43, "r²SCAN, half a hole": 532.39, "LAK, whole hole": 532.39}, "mean_energy_eV": {"r²SCAN, whole hole": 538.5, "r²SCAN, half a hole": 538.79, "LAK, whole hole": 538.49}}], "mean_spectrum_of_those_atoms": {"cross-section_in_Mb_at_every_0.5_eV_from_528_eV": {"r²SCAN, whole hole": "0.00 0.00 0.00 0.00 0.00 0.00 0.01 0.05 0.13 0.31 0.61 0.94 1.09 1.00 0.88 0.85 0.85 0.83 0.79 0.72 0.69 0.70 0.72 0.69 0.65 0.60 0.54 0.48 0.44 0.42 0.41 0.39 0.37 0.33 0.31 0.31 0.31 0.31 0.31 0.30 0.31", "r²SCAN, half a hole": "0.00 0.00 0.00 0.00 0.00 0.01 0.03 0.08 0.16 0.31 0.51 0.77 0.94 0.97 0.97 0.96 0.96 0.95 0.91 0.85 0.85 0.88 0.90 0.89 0.86 0.80 0.72 0.63 0.58 0.56 0.53 0.50 0.45 0.40 0.38 0.38 0.38 0.36 0.35 0.35 0.35", "LAK, whole hole": "0.00 0.00 0.00 0.00 0.00 0.00 0.02 0.05 0.14 0.32 0.62 0.94 1.08 0.97 0.86 0.84 0.83 0.79 0.74 0.68 0.66 0.67 0.67 0.65 0.62 0.58 0.53 0.48 0.44 0.41 0.40 0.38 0.36 0.33 0.31 0.30 0.30 0.30 0.30 0.30 0.30"}, "peaks_in_eV_(and_Mb)": {"r²SCAN, whole hole": "534.0 (1.09)", "r²SCAN, half a hole": "535.0 (0.97), 538.9 (0.90)", "LAK, whole hole": "534.0 (1.08)"}, "edge_eV": {"r²SCAN, whole hole": 532.37, "r²SCAN, half a hole": 532.32, "LAK, whole hole": 532.34}, "mean_energy_eV": {"r²SCAN, whole hole": 538.57, "r²SCAN, half a hole": 538.92, "LAK, whole hole": 538.55}}, "run_times": ["r²SCAN ground state, with core levels and field gradients, in VASP (180 atoms): 533 s on 16 vCPUs (AMD EPYC).", "r²SCAN single point with a core hole, and its absorption at that density, in VASP, 8 runs (180 atoms): 1,981 to 2,683 s each on 16 vCPUs (AMD EPYC, Intel Xeon).", "r²SCAN single point with half a core hole, and its absorption at that density, in VASP, 8 runs (180 atoms): 1,680 to 3,021 s each on 16 vCPUs (AMD EPYC, Intel Xeon).", "LAK single point with a core hole, and its absorption at that density, in VASP, 8 runs (180 atoms): 1,774 to 5,380 s each on 16 vCPUs (AMD EPYC, Intel Xeon).", "LAK ground state, with core levels and field gradients, in VASP (180 atoms): 874 s on 16 vCPUs (Intel Xeon)."]}